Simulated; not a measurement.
{"formula": "CsTlMgBr4", "space_group": "P2_1/m", "property": "refractive index and optical absorption", "method": {"name": "r²SCAN+rVV10 by independent particles, moved to HSE06's gap, without excitons, local fields, phonons or spin–orbit coupling", "program": "dft", "known_error": "In our tests on 54 crystals with direct gaps over 1.2 eV, it missed the refractive index measured below the gap by 3% on average, while Abbe numbers were about a quarter too high, and absorption near the edge was often only half the measured."}, "notes": ["If p, d or f levels of Tl form a band edge, spin–orbit coupling mixes them, which can brighten a weak or forbidden transition, though not one that parity forbids, and can shrink the spread between polarisations.", "The onsets share the error of HSE06's gap. In our tests on ten halides of Tl or Pb, HSE06 without spin–orbit coupling missed the measured gap by 0.3 eV on average, either way.", "In our tests on five halides of Tl or Pb, HSE06's gap with the coupling was 0.4 to 1.0 eV narrower than the measured one.", "Coordinates of k are in the reciprocal axes of the conventional cell.", "The remaining notes are on the crystal's structure and ground state.", "Without spin–orbit coupling, the gap in r²SCAN+rVV10 of a halide of Tl or Pb is typically about 10% too narrow.", "With spin–orbit coupling a gap in r²SCAN+rVV10 is usually too narrow, so it needn't be nearer the real one than the gap without."], "caution": "Some of these results are doubtful; see the notes after them.", "values": {"refractive_index_at_long_wavelengths": 1.85, "electronic_permittivity": 3.41, "refractive_index_at_589_nm": 1.89, "refractive_index_at_589_nm_by_polarisation": {"along b": 1.86, "nearly perpendicular to the bc plane": 1.9, "at 7° from c": 1.92}, "birefringence_at_long_wavelengths": 0.056, "birefringence_at_589_nm": 0.064, "abbe_number": 25, "onset_of_direct_absorption_at_1_per_μm_eV": 4.56, "onset_above_band_gap_eV": 0.1, "onset_of_direct_absorption_at_10_per_μm_eV": 5.27, "direct_absorption_at_589_nm_per_μm": 0, "efficiency_of_an_ideal_solar_cell_0.5_μm_thick_by_direct_absorption_percent": 0.0}, "structure": {"cell": {"a": 6.758, "b": 7.545, "c": 10.448, "beta": 112.83}, "sites": [["Cs", "2e", 0.1706, 0.25, 0.4089], ["Tl", "2e", 0.319, 0.25, 0.9771], ["Mg", "2e", 0.6826, 0.25, 0.7917], ["Br", "2e", 0.9065, 0.25, 0.6544], ["Br", "2e", 0.8852, 0.25, 0.0476], ["Br", "4f", 0.5539, 0.0132, 0.2671]], "relaxed_in": "r²SCAN+rVV10", "starting_structure": "a calculated one from the Alexandria database"}, "ground_state": {"method": "r²SCAN+rVV10", "program": "dft", "energy_above_hull_meV_per_atom": 49, "magnetic_order": "none"}, "notes_on_the_results": {"notes": ["Every transition is moved up by 0.51 eV, which makes the least direct gap 4.51 eV, as in HSE06. The band gap in HSE06 is 4.46 eV, and without phonons nothing is absorbed between the two.", "The transition across r²SCAN+rVV10's least direct gap, at a point near k = (0.5, 0.27, 0), is weak: its Kane energy 2|p|²/m is 0.71 eV, as a mean over polarisations. The first transition at that point whose mean Kane energy is 1 eV or more lies 0.75 eV higher.", "Some polarisation reaches 1 per μm at 4.52 eV, and at 5.13 eV all of them do, a spread of 0.62 eV. The first polarisation lies at 4° from a and the last nearly perpendicular to the ab plane, 78° apart.", "Up to 12 eV, the mean ε₂, smoothed by 0.1 eV, has peaks of 5.0 at 6.3 eV and 4.5 at 9.0 eV.", "Spin–orbit coupling, which is left out, narrows the least direct gap by 0.36 eV, and may move the onsets by as much.", "The remaining notes are on the crystal's structure and ground state.", "The crystal's relaxation moved far from the starting structure."]}, "run_times": {"this_property": ["HSE06 single point with band energies (14 atoms, 12 k-points, bands at 9 k-points): 12 s on 16 vCPUs (AMD EPYC).", "r²SCAN+rVV10 single point with independent-particle optics (14 atoms, 36 k-points, 144 bands, k·p interpolation between the k-points): 49 s on 4 vCPUs (AMD EPYC).", "r²SCAN+rVV10 single point with independent-particle optics (14 atoms, 36 k-points, 1 k-point for the optics, 40 empty bands): 25 s on 4 vCPUs (AMD EPYC).", "Together these used 8.1 vCPU-minutes."]}}